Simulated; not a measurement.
{"formula": "C18H18Cu3N18Na2O6", "space_group": "P-1", "property": "orbital make-up of the electronic states", "method": {"name": "r²SCAN+rVV10, with Löwdin's projections of the states", "program": "our DFT code", "known_error": "In our tests on 61 crystals, our DFT code and VASP agreed within 0.05 eV on a centre and 1 point on a share nine times in ten, but another choice of orbitals often changes a share by 10 to 60% of itself, and typically moves a centre by 0.1 eV, or by 0.3 for an early metal's d and 0.7 for a metal's p."}, "notes": ["Our DFT code projects the states on free atoms' orbitals, made orthogonal by Löwdin's method, and our own script averages over energy, so counts and shares are approximate.", "A shell's centre is the mean energy of the middle 80% of its filled states, over all its element's atoms, and its marks are the means around their 10% and 90% points. Its count includes its share of the bonds, so a formally empty shell has one too.", "Energies are from the valence-band top, and states are counted down to −12 eV. A shell may have gaps between its marks, so its centre is a mean and needn't be a level. Weight in a distant band can pull a mark far out, and the centre too.", "The shares of the highest filled and the lowest empty state are means over any states that are degenerate with them. Those within 0.3 eV can differ, since a flatter band nearby can outweigh that state.", "The rest of the states lies in shells that aren't named, such as most elements' outer s, or in no orbital, as between the atoms. Most metals' empty p shells aren't projected on, so their neighbours' counts and shares take in part of that weight.", "The remaining notes are on the crystal's structure and ground state.", "r²SCAN makes azides too stable beside N₂. So an azide can seem stable though the real one would release energy by giving off N₂.", "Without a U, the gap in r²SCAN+rVV10 of a compound with moments on an open d shell can be several times too narrow.", "r²SCAN+rVV10 can choose the wrong magnetic order, or give one to a crystal that really has none."], "caution": "Some of these results are doubtful; see the notes after them.", "values": {"filled_shells": {"Cu 3d": {"electrons_per_atom": 9.3, "centre_eV": -2.56, "lower_mark_eV": -4.9, "upper_mark_eV": -1.1}, "C 2p": {"electrons_per_atom": 2.7, "centre_eV": -5.55, "lower_mark_eV": -9.4, "upper_mark_eV": -1.8}, "O 2p": {"electrons_per_atom": 4.6, "centre_eV": -5.13, "lower_mark_eV": -9.0, "upper_mark_eV": -1.5}, "N 2p": {"electrons_per_atom": 3.2, "centre_eV": -5.21, "lower_mark_eV": -8.3, "upper_mark_eV": -0.8}, "H 1s": {"electrons_per_atom": 0.7, "centre_eV": -5.93, "lower_mark_eV": -10.4, "upper_mark_eV": -3.2}}, "shares_within_0.3_eV_of_the_valence_band_top_percent": {"N 2p": 33, "C 2p": 29, "Cu 3d": 17, "O 2p": 17, "H 1s": 1, "the rest": 3}, "shares_within_0.3_eV_of_the_conduction_band_bottom_percent": {"N 2p": 48, "Cu 3d": 44, "the rest": 7}, "shares_of_the_highest_filled_state_percent": {"N 2p": 56, "Cu 3d": 17, "C 2p": 16, "O 2p": 9, "the rest": 2}, "shares_of_the_lowest_empty_state_percent": {"Cu 3d": 51, "N 2p": 39, "the rest": 10}, "other_spins_edge_below_the_valence_band_top_eV": 0.03, "other_spins_edge_above_the_conduction_band_bottom_eV": 1.07, "top_and_bottom_have_opposite_spins": true}, "structure": {"cell": {"a": 8.945, "b": 9.205, "c": 10.497, "alpha": 62.95, "beta": 69.78, "gamma": 66.97}, "sites": [["Na", "2i", 0.3253, 0.8979, 0.1411], ["Cu", "1a", 0, 0, 0], ["Cu", "2i", 0.0485, 0.549, 0.102], ["C", "2i", 0.0352, 0.1408, 0.3088], ["C", "2i", 0.0409, 0.8764, 0.7811], ["C", "2i", 0.0508, 0.7522, 0.615], ["C", "2i", 0.2095, 0.7809, 0.7881], ["C", "2i", 0.2182, 0.6589, 0.623], ["C", "2i", 0.2912, 0.0529, 0.3876], ["C", "2i", 0.2954, 0.7887, 0.8753], ["C", "2i", 0.2959, 0.6734, 0.7066], ["C", "2i", 0.4634, 0.9392, 0.3566], ["O", "2i", 0.05, 0.0237, 0.1486], ["O", "2i", 0.1962, 0.0467, 0.3047], ["O", "2i", 0.2387, 0.8721, 0.9569], ["N", "2i", 0.0638, 0.2658, 0.8294], ["N", "2i", 0.1028, 0.2891, 0.7011], ["N", "2i", 0.1403, 0.3969, 0.9893], ["N", "2i", 0.1448, 0.3028, 0.5805], ["N", "2i", 0.2509, 0.4704, 0.1722], ["N", "2i", 0.2697, 0.2919, 0.9815], ["N", "2i", 0.272, 0.5453, 0.2294], ["N", "2i", 0.2992, 0.6136, 0.2844], ["N", "2i", 0.3937, 0.1886, 0.9734], ["H", "2i", 0.0086, 0.2614, 0.4517], ["H", "2i", 0.2324, 0.0083, 0.5035], ["H", "2i", 0.283, 0.577, 0.5607], ["H", "2i", 0.2904, 0.1845, 0.3527], ["H", "2i", 0.4266, 0.7134, 0.8698], ["H", "2i", 0.4241, 0.6017, 0.7131], ["H", "2i", 0.4611, 0.8086, 0.3916], ["H", "2i", 0.4558, 0.0639, 0.5841], ["H", "2i", 0.4806, 0.0152, 0.7598]], "relaxed_in": "r²SCAN+rVV10", "starting_structure": "a measured one from the Crystallography Open Database"}, "ground_state": {"method": "r²SCAN+rVV10", "program": "our DFT code", "energy_above_hull_meV_per_atom": 374, "magnetic_order": "ferromagnetic", "kind_of_order_is_decided_in_this_method": false}, "notes_on_the_results": {"notes": ["What a shell has below the lowest energy that is counted, as in the 2s bands of N, O and F, is left out, so its count can be short. That limit may run through a band here, so the marks and centres of H 1s may depend on it.", "The remaining notes are on the crystal's structure and ground state.", "Its volume ends 6% smaller than in the measured structure from which it began. The calculation leaves out thermal and zero-point expansion.", "The magnetic order is undecided, since the lowest states are too close to rank with confidence."]}, "run_times": {"this_property": ["Our DFT code, r²SCAN+rVV10 single point with density of states (65 atoms, 4×4×4 k-mesh, 336-point k-mesh for the density of states, spin-polarised): 10 min on 16 vCPUs (AMD EPYC)."]}}